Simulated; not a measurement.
{"formula": "Zr5C3N2", "space_group": "R-3m", "property": "electric field gradients and quadrupole couplings", "method": {"name": "r²SCAN", "program": "dft", "known_error": "In our tests on 74 crystals, 83 quadrupole couplings of various elements lay typically 10% from the measured ones, and within 25% four times in five, though small ones can be far off."}, "notes": ["The gradients are for atoms at rest. Vzz is the tensor's principal value of largest size. A coupling is the size of eQVzz/h, for the isotope's tabulated quadrupole moment Q (Stone, IAEA, INDC(NDS)-0833, 2021). A site's number counts its element's sites in the structure's order."], "values": {"sites": {"Zr1": {"Vzz_1e21_V_per_m2": -0.39, "asymmetry": 0.0, "isotope": "91Zr", "quadrupole_coupling_size_MHz": 1.68, "highest_NQR_line_MHz": 0.503}, "Zr2": {"Vzz_1e21_V_per_m2": 0.35, "asymmetry": 0.0, "isotope": "91Zr", "quadrupole_coupling_size_MHz": 1.47, "highest_NQR_line_MHz": 0.442}, "Zr3": {"Vzz_1e21_V_per_m2": 0.9, "asymmetry": 0.0, "isotope": "91Zr", "quadrupole_coupling_size_MHz": 3.84, "highest_NQR_line_MHz": 1.15}, "C1": {"Vzz_1e21_V_per_m2": 0.14, "asymmetry": 0.0}, "C2": {"Vzz_1e21_V_per_m2": 0.23, "asymmetry": 0.0}, "N": {"Vzz_1e21_V_per_m2": -0.56, "asymmetry": 0.0, "Vzz_axis": "along c", "isotope": "14N", "quadrupole_coupling_size_MHz": 0.275, "highest_NQR_line_MHz": 0.206}}}, "structure": {"cell": {"a": 3.296, "c": 40.453}, "sites": [["Zr", "3a", 0, 0, 0], ["Zr", "6c", 0, 0, 0.1994], ["Zr", "6c", 0, 0, 0.3995], ["C", "3b", 0, 0, 0.5], ["C", "6c", 0, 0, 0.2988], ["N", "6c", 0, 0, 0.1002]], "relaxed_in": "r²SCAN", "starting_structure": "a calculated one, made by putting other elements into a structure from the Materials Project or the Crystallography Open Database and relaxing it with the learned potential PET-OMat"}, "ground_state": {"method": "r²SCAN", "program": "dft", "energy_above_hull_meV_per_atom": 8, "magnetic_order": "none"}, "notes_on_the_results": {"notes": ["By Löwdin's projections, N's p orbital along the axis of Vzz holds 1.43 electrons, and the two across it 1.42 each on average. These counts move charge from anions to cations, so they compare only between sites with like neighbours, and to about 0.03 electron. In our tests an imbalance of under 0.2 electron followed the gradient poorly.", "At Zr1, Zr2, Zr3, C1 and C2, a coarser mesh of k-points may change the gradient by up to a quarter, or by 0.04 × 10²¹ V/m² where it is small."]}, "run_times": {"this_property": ["r²SCAN single point with electric field gradients, 2 runs (10 atoms): 6 s (1,600 k-points) and 13 s (3,125 k-points) on 16 vCPUs (AMD EPYC).", "r²SCAN single point (10 atoms, 675 k-points): 11 s on 4 vCPUs (AMD EPYC).", "Together these used 5.8 vCPU-minutes."]}}